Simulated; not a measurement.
{"formula": "HfZrPd4Al2", "space_group": "P-6m2", "property": "plasma frequency and Fermi velocity", "method": {"name": "r²SCAN", "program": "The DFT code and BoltzTraP2 26.3.1", "known_error": "In our tests on 28 metals, its plasma frequencies missed the measured ones by 13% in the median and were mostly too high, most of all in the magnets Fe and FeSn, at 1.7 and 2.6 times the measured."}, "notes": ["BoltzTraP2 interpolated the bands from 135 irreducible k-points. The sums over the Fermi surface are at 300 K, without spin–orbit coupling. The plasma frequency is Drude's, unscreened. All electrons are taken to have one mean free path λ, which isn't calculated. Correlations that make electrons heavier are left out."], "structure": {"cell": {"a": 4.275, "c": 8.565}, "sites": [["Hf", "1a", 0, 0, 0], ["Zr", "1d", "1/3", "2/3", 0.5], ["Pd", "2g", 0, 0, 0.3344], ["Pd", "2h", "1/3", "2/3", 0.163], ["Al", "2i", "2/3", "1/3", 0.2486]], "relaxed_in": "r²SCAN", "starting_structure": "a calculated one from the Open Quantum Materials Database"}, "values": {"plasma_frequency_eV": 4.49, "rms_fermi_velocity_1e5_m_per_s": 4.46, "resistivity_times_mean_free_path_1e-16_ohm_m2": 12.1, "lowest_plasma_frequency_eV": 3.51, "highest_plasma_frequency_eV": 4.9, "resistivity_times_mean_free_path_along_best_axis_1e-16_ohm_m2": 10.4, "resistivity_times_mean_free_path_along_worst_axis_1e-16_ohm_m2": 17.7}, "ground_state": {"method": "r²SCAN", "program": "dft", "energy_above_hull_meV_per_atom": 0, "magnetic_order": "none"}, "notes_on_the_results": {"notes": ["The plasma frequency is 4.90 eV in the ab plane and 3.51 along c, with a root mean square of 4.49. On their own k-mesh, these sums have 0.66 states per eV and atom at the Fermi level.", "The resistivity times λ is 10.4 × 10⁻¹⁶ Ω m² in the ab plane and 17.7 along c, with a harmonic mean of 12.1."]}, "run_times": {"this_property": ["r²SCAN single point with band energies, 2 runs (8 atoms, 405 k-points): 20 s (bands at 64 k-points) and 37 s (bands at 135 k-points) on 4 vCPUs (AMD EPYC).", "r²SCAN single point with band energies (8 atoms, 405 k-points, bands at 320 k-points): 20 s on 16 vCPUs (AMD EPYC).", "BoltzTraP2, band interpolation and Boltzmann transport, 2 runs (8 atoms, 5 bands): 6 s (64 irreducible k-points) and 7 s (135 irreducible k-points) on 4 vCPUs (AMD EPYC).", "Together these used 10 vCPU-minutes."]}}